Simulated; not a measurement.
{"formula": "Ba5SnBi2", "space_group": "Pnma", "property": "effective masses", "method": {"name": "r²SCAN+rVV10 without spin–orbit coupling or phonons, as the bare bands' conductivity masses, averaged over each edge's carriers at 300 K", "program": "The DFT code and BoltzTraP2 26.3.1", "known_error": "Without spin–orbit coupling, masses in compounds of Tl, Pb, Bi, Po or At can be far off, and in our tests on two lead chalcogenides were about four times the measured ones or more."}, "notes": ["A carrier's mass is the harmonic mean over directions.", "The distance to the next band is the least at one k-point, among the states within 0.1 eV of the edge.", "Spin–orbit coupling on its heavy atoms can change the masses markedly.", "Coordinates of k are in the reciprocal axes of the conventional cell.", "The remaining notes are on the crystal's structure and ground state.", "Without spin–orbit coupling, the gap in r²SCAN+rVV10 of a compound of Pb, Bi or Po can be far wider than the real one, as it is in PbTe and Bi₂Te₃.", "With spin–orbit coupling a gap in r²SCAN+rVV10 is usually too narrow, so it needn't be nearer the real one than the gap without."], "caution": "The crystal's structure or ground state is in some doubt; see the notes after the results.", "structure": {"cell": {"a": 14.362, "b": 10.74, "c": 9.093}, "sites": [["Ba", "4c", 0.0015, 0.25, 0.0479], ["Ba", "4c", 0.2215, 0.25, 0.3196], ["Ba", "4c", 0.2969, 0.25, 0.8409], ["Ba", "8d", 0.0805, 0.0284, 0.6837], ["Sn", "4c", 0.4883, 0.25, 0.0598], ["Bi", "8d", 0.1688, 0.506, 0.0588]], "relaxed_in": "r²SCAN+rVV10", "starting_structure": "a guess, made by putting other elements into another crystal's structure, and relaxing or resizing it with learned potentials"}, "values": {"electron_mass_mₑ": 0.75, "electron_masses_by_direction_mₑ": {"along b": 0.63, "along a": 0.8, "along c": 0.89}, "electron_density_of_states_mass_mₑ": 1.0, "effective_density_of_conduction_states_at_300_K_per_cm3": 2.6e+19, "conduction_bottom_at": "Γ", "distance_to_the_next_conduction_band_eV": 0.02, "hole_mass_mₑ": 1.4, "hole_masses_by_direction_mₑ": {"along a": 1.0, "along b": 1.4, "along c": 2.5}, "hole_density_of_states_mass_mₑ": 2.8, "effective_density_of_valence_states_at_300_K_per_cm3": 1.2e+20, "valence_top_at": "near k = (0, 0.11, 0.15)", "distance_to_the_next_valence_band_eV": 0.0}, "ground_state": {"method": "r²SCAN+rVV10", "program": "dft", "energy_above_hull_meV_per_atom": 9, "magnetic_order": "none"}, "notes_on_the_results": {"notes": ["The remaining notes are on the crystal's structure and ground state.", "The ground state's band edges weren't searched for again with spin–orbit coupling, so its gap with that may be too wide."]}, "run_times": {"this_property": ["r²SCAN+rVV10 single point with band energies, 7 runs (32 atoms, 24 k-points): from 16 s (bands at 1 k-point) to 3.2 min (bands at 320 k-points) on 16 vCPUs (AMD EPYC), summing to 12 min.", "BoltzTraP2, band interpolation and Boltzmann transport (32 atoms, 18 bands, 372 irreducible k-points): 9 s on 4 vCPUs (AMD EPYC).", "Together these used 3.2 vCPU-hours."]}}